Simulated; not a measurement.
{"formula": "Sc4Pd2CuAu", "space_group": "R-3m", "property": "optical response and colour of a metal", "method": {"name": "r²SCAN", "program": "dft", "known_error": "In our tests on 21 metals, its reflectance near 633 nm missed the measured one by 4 percentage points in the median, but by 19 to 28 in copper, TiN and AuAl₂, and in an earlier test by 38 in VN."}, "notes": ["The spectrum is that of independent particles, without local fields or spin–orbit coupling. The free electrons' damping isn't calculated, but taken as 0.1 eV. The transitions between bands are smeared by 0.1 eV, and their lifetimes, which would smooth peaks and dips, are left out.", "A reflectance is a flat surface's at normal incidence, and the colour is that of its mirror reflection in daylight. They and ε are means over polarisations. The film is free-standing and has that mean ε, and the sunlight is AM1.5G. The sphere is far smaller than the wavelength, and a value for a range is a mean over photon energy. The dip is the lowest clear local minimum from 390 to 750 nm, and its place is only rough.", "The lowest plasmon is taken as the first energy at which ε₁ rises through zero with an ε₂ under 2, or under 5 if that zero is sharp. The strongest peak of energy loss can lie far higher. Over 8 eV ε₁ often grazes zero, so the plasmon can be many eV wide, and another zero could have counted. Its energy hasn't been tested against measurement."], "structure": {"cell": {"a": 4.669, "c": 22.938}, "sites": [["Sc", "6c", 0, 0, 0.1225], ["Sc", "6c", 0, 0, 0.3728], ["Pd", "6c", 0, 0, 0.2512], ["Cu", "3a", 0, 0, 0], ["Au", "3b", 0, 0, 0.5]], "relaxed_in": "r²SCAN", "starting_structure": "a calculated one from the Alexandria database"}, "values": {"unscreened_plasma_energy_of_free_electrons_eV": 5.45, "polarisation_of_plasmon_and_onset": "none, as they are those of the mean ε", "lowest_plasmon_eV": 12.03, "interband_onset_eV": null, "reflectance_percent": {"450 nm": 24, "550 nm": 37, "633 nm": 57, "650 nm": 60}, "permittivity_at_633_nm": {"ε1": -4.6, "ε2": 5.3}, "dip_in_reflectance": {"wavelength_nm": 490, "reflectance_percent": 21}, "interband_ε2": {"0.5 eV": 41, "0.75 eV": 16, "1 eV": 8.9, "1.25 eV": 6.5, "1.5 eV": 7.0, "2 eV": 4.8, "3 eV": 6.2, "5 eV": 10}, "plasmonic_quality_−ε1/ε2_at_633_nm": 0.86, "colour_CIELAB": {"L*": 68, "a*": 16, "b*": 21, "C*": 27}, "sunlight_absorbed_by_an_opaque_piece_percent": 38, "daylight_through_a_10_nm_film_percent": 63, "width_of_hyperbolic_range_eV": 0.0, "absorption_of_a_small_sphere_in_water_um2_per_um3": {"400 to 700 nm": 29, "700 to 1350 nm": 7.3}, "mean_interband_ε2_from_800_to_2500_nm": 13}, "ground_state": {"method": "r²SCAN", "program": "dft", "energy_above_hull_meV_per_atom": 11, "magnetic_order": "none"}, "notes_on_the_results": {"notes": ["The free electrons' plasma energy is 5.45 eV (5.4 across c and 5.5 along c). The mean ε₁ first rises through zero at 2.36 eV, but with an ε₂ of 4.0 that is too damped to count as a plasmon. With such a loss a zero counts only if its width is under a fifth of its energy, and this one's width is 0.66 eV. The lowest zero that is sharp, or has little loss, is the plasmon at 12.03 eV.", "Up to 8 eV, the mean ε₂ of the transitions between bands has a local peak of 11 at 4.6 eV. It is already over 1 at 0.3 eV, the lowest energy that is looked at, so no onset is given. A clear window, in which it stays under 1 just above the plasmon, is looked for only where the plasmon lies under 5 eV.", "Between 0.5 and 5 eV, a small sphere of it in water absorbs with its most prominent peak at 2.16 eV, where its cross-section for each volume is 47 μm² per μm³ and ε is −2.4 + 4.6i for the polarisation that absorbs most. The sphere's plasmon needs ε₁ near −3.5 and a small ε₂."]}, "run_times": {"this_property": ["r²SCAN single point with independent-particle optics (8 atoms, 500 k-points, 133 bands, k·p interpolation between the k-points): 75 s on 4 vCPUs (AMD EPYC)."]}}